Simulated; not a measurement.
{"formula": "Pr4Si3S12", "space_group": "R3c", "property": "relaxed structure and formation energy", "method": {"name": "r²SCAN", "program": "our DFT code", "known_error": "On compounds of trivalent lanthanides with 4f in the core in our tests, it missed measured volumes by 1.5% and five formation enthalpies by 0.1 eV per atom on average. Its competing phases and elements may have used any of our builds. Put on one zero, their energies agreed within 0.13 meV per atom in nine of ten, but about one magnetic run in fifty ended in another state."}, "notes": ["A learned potential took the relaxation's first steps, and DFT finished it. No distortion of lower symmetry was looked for, except any that an order of spins or orbitals brings, so the crystal may be unstable against one.", "The hull is built from a list of measured and predicted phases of these elements, in the same method. Most of those were relaxed by a learned potential and then loosely by DFT, which in a few left the potential's cell as it was.", "A label such as Pr1 counts that element's sites, in the structure's order.", "The formation energy is relative to double hcp Pr, diamond Si and orthorhombic S₈.", "A real form can lie above another if it is made at high pressure or temperature. DFT can also misrank two forms, as r²SCAN puts rutile above anatase, and hcp Co above bcc.", "Pr is calculated as trivalent, with its 4f electrons held in the core, so their moment and levels are left out. Its PAW file is pslibrary's, regenerated with an added f projector that was set by agreement with VASP.", "Holding 4f in the core leaves false steps in formation energy from one lanthanide to the next. The energy above the hull mostly cancels these steps. A frozen 4f shell overstates the lanthanides' contraction. In our r²SCAN tests against measured cells, insulators' volumes were typically 2% too large with Pr or Nd and 1 to 2% too small with Dy to Tm, against 0.5% too large with Y, La or Lu.", "The gap in r²SCAN is usually too narrow, but the 4f levels that are left out, above all Pr's and Tb's, can really lie inside a wide gap, and make the real one narrower still."], "caution": "Some of these results are doubtful; see the notes after them.", "structure": {"cell": {"a": 19.301, "c": 8.021}, "sites": [["Pr", "6a", 0, 0, 0], ["Pr", "18b", 0.0034, 0.232, 0.2079], ["Si", "18b", 0.1476, 0.4673, 0.3237], ["S", "18b", 0.0002, 0.2674, 0.8486], ["S", "18b", 0.0832, 0.2015, 0.5077], ["S", "18b", 0.1257, 0.0602, 0.7498], ["S", "18b", 0.1537, 0.3813, 0.1702]], "relaxed_in": "r²SCAN", "before_relaxation": {"source": "a calculated one from the Materials Project", "space_group": "R3c", "cell": {"a": 19.286, "c": 8.011}, "sites": [["Pr", "6a", 0, 0, 0], ["Pr", "18b", 0.0034, 0.232, 0.2067], ["Si", "18b", 0.1477, 0.4672, 0.3229], ["S", "18b", 0, 0.2674, 0.8477], ["S", "18b", 0.0831, 0.2015, 0.5072], ["S", "18b", 0.1258, 0.0602, 0.7496], ["S", "18b", 0.1538, 0.3813, 0.1692]]}}, "values": {"formation_energy_eV_per_atom": -1.653, "energy_above_hull_meV_per_atom": 14, "band_gap_eV": 2.42, "gap_is_direct": true, "least_direct_gap_eV": 2.42, "density_g_per_cm3": 3.98, "volume_Å3_per_atom": 22.7, "magnetic_order_without_4f_moments": "none", "dimensions_of_bonding": 3, "is_polar": true, "nearest_neighbours_Å": {"Si–S": 2.11, "Pr–S": 2.88}, "neighbours": {"Pr1": "9 S (3 at 2.90, 3 at 2.91 and 3 at 3.39 Å)", "Pr2": "9 S (7 at 2.88 to 3.07 and 2 at 3.53 to 3.75 Å) and 1 Si at 3.69 Å", "Si": "4 S (1 at 2.11, 2 at 2.12 and 1 at 2.16 Å) [SiS₄ tetrahedron, angles 102 to 122°]", "S1 and S4": "1 Si at 2.12 Å and 3 Pr (2 at 2.88 to 2.99 and 1 at 3.53 to 3.75 Å)", "S2": "1 Si at 2.11 Å and 3 Pr (1 at 3.02, 1 at 3.07 and 1 at 3.39 Å)", "S3": "1 Si at 2.16 Å and 3 Pr (1 at 2.90 and 2 at 2.91 Å)"}, "lowest_mixture_of_other_formulas": [{"formula": "Pr6Si4S17", "space_group": "P-1", "share_of_atoms": 0.947, "formation_energy_eV_per_atom": -1.706, "structure_is_from": "the Materials Project"}, {"formula": "SiS2", "space_group": "Ibam", "share_of_atoms": 0.053, "formation_energy_eV_per_atom": -0.759, "structure_is_from": "the Materials Project"}], "energy_above_that_mixture_meV_per_atom": 3}, "measured": ["Measured: density 4.21 g/cm³ (rhombohedral, calculated from X-ray cell)."], "notes_on_the_results": {"notes": ["Through its 9 S, Pr1 shares faces with 2 Pr, edges with 6 Pr and 3 Si, and corners with 3 Si. Through its 9 S, Pr2 shares faces with 2 Pr, edges with 2 Pr and 3 Si, and corners with 8 Pr and 3 Si. Through its 4 S, Si shares edges with 4 Pr, and corners with 4 Pr.", "The crystal lies 14 meV per atom above another structure of this formula, one built by analogy with a form of Gd₄Si₃S₁₂, in space group P2_1/c. That structure has a formation energy of −1.668 eV per atom and 25.2 Å³ per atom, and is listed with 76 atoms in its primitive cell. On its own mesh of k-points, that structure's gap is 2.8 eV in r²SCAN.", "The relaxed crystal is itself among the listed phases, one from the Materials Project, and the Materials Project or the COD lists a sample in its space group.", "No moments survive from a start with parallel spins.", "The band gap is direct, at Γ."]}, "run_times": {"relaxation_and_ground_state": ["The learned potential PET-OMat, first guess at the structure, which DFT may not use (38 atoms): 13 s on 4 vCPUs (Intel Xeon).", "Our DFT code, r²SCAN single point, 2 runs (38 atoms): 26 s (3×3×3 k-mesh, spin-polarised) and 27 s (54 k-points) on 16 vCPUs (AMD EPYC).", "Our DFT code, r²SCAN relaxation (38 atoms, 3×3×3 k-mesh, 7 steps): 26 s on 16 vCPUs (AMD EPYC).", "Our DFT code, r²SCAN single point with band energies, 2 runs (38 atoms, 3×3×3 k-mesh): 16 s (bands at 3 k-points) and 31 s (bands at 23 k-points) on 16 vCPUs (AMD EPYC).", "Together these used 34 vCPU-minutes."]}}